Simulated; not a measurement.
{"formula": "BaCu2V2O8", "space_group": "P-1", "property": "band gap", "method": {"name": "HSE06, without phonons or spin–orbit coupling", "program": "dft", "known_error": "In our tests on nine magnetic oxides of copper, HSE06's gap was always wider than the measured one, by 1.4 eV on average."}, "notes": ["HSE06's band edges were sought on its k-mesh, at points where the ground state's bands lie at or near their edges, and where its own levels pointed to a narrower gap. So a place that symmetry doesn't fix is usually taken from those bands, and is only rough.", "Excitations within a partly filled d shell can absorb light far below this gap.", "Coordinates of k are in the reciprocal axes of the conventional cell.", "The remaining notes are on the crystal's structure and ground state.", "r²SCAN can choose the wrong magnetic order, or give one to a crystal that really has none."], "caution": "The crystal's structure or ground state is in some doubt; see the notes after the results.", "values": {"band_gap_eV": 3.64, "gap_type": "indirect", "valence_top_at": "near k = (0.58, 0.33, 0.5)", "conduction_bottom_at": "near k = (0.2, −0.16, 0.15)", "least_direct_gap_eV": 3.68, "least_direct_gap_at": "near k = (0.2, −0.16, 0.15)", "sizes_of_the_largest_moments_within_atomic_spheres_μB": {"Cu": 0.75}}, "structure": {"cell": {"a": 4.942, "b": 5.002, "c": 7.907, "alpha": 88.12, "beta": 73.25, "gamma": 64.84}, "sites": [["Ba", "1a", 0, 0, 0], ["Cu", "2i", 0.3359, 0.8238, 0.4855], ["V", "2i", 0.186, 0.4017, 0.272], ["O", "2i", 0.1498, 0.7519, 0.3197], ["O", "2i", 0.1777, 0.5979, 0.6551], ["O", "2i", 0.3026, 0.3364, 0.0525], ["O", "2i", 0.4648, 0.1083, 0.35]], "relaxed_in": "r²SCAN", "starting_structure": "a calculated one from the Open Quantum Materials Database"}, "ground_state": {"method": "r²SCAN", "program": "dft", "energy_above_hull_meV_per_atom": 17, "band_gap_eV": 1.32, "magnetic_order": "antiferromagnetic"}, "notes_on_the_results": {"notes": ["The remaining notes are on the crystal's structure and ground state.", "The crystal's relaxation began in space group R-3 with 13 atoms in the primitive cell, and didn't keep that symmetry.", "Another structure of this formula, a measured one (COD 2002467) in space group I-42d, lies 16 meV per atom below the crystal.", "Against the structure on which the magnetic orders were first compared, the lowest one's relaxation strains the crystal by up to 8.9% and shifts atoms by up to 0.26 Å."]}, "run_times": {"this_property": ["HSE06 single point with band energies (13 atoms, 48 k-points, bands at 6 k-points, spin-polarised): 43 s on 16 vCPUs (AMD EPYC)."]}}